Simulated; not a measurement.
{"formula": "Mg2V2O7", "space_group": "C2/c", "property": "Seebeck coefficient against doping and temperature", "of": {"carriers": "holes"}, "method": {"name": "Boltzmann equation at a constant relaxation time, on r²SCAN's bands with spin–orbit coupling", "program": "The DFT code and BoltzTraP2 26.3.1", "known_error": "In our only tests with gaps over 1 eV in r²SCAN, on three oxides and TiCoSb, whose gaps reach 2.2 eV, it fell short of all 14 measured coefficients, typically by a third. Our checks add no k-points between the lines that a note describes, so a value can occasionally be off by several times what they show, above all where many bands cross near an edge, as in a supercell."}, "notes": ["Each mass is that of one parabolic band with as many holes and the same conductivity or Seebeck coefficient.", "The values without an axis are for grains of all orientations side by side. In so low a symmetry the axes are the conductivity's principal ones, which are found anew at each doping and temperature.", "While one sign of carrier conducts, the coefficient depends on how the relaxation time changes with energy, and not on its length. The second set of values has scattering in proportion to the density of states, which in doped crystals missed measurements by more, nearly always falling short, and sometimes had the wrong sign.", "Doping only moves the Fermi level in the static crystal's bands, which is crude at 10²¹ per cm³. Phonon drag and polarons are left out, and whether the crystal can be so doped or so heated isn't calculated.", "The remaining notes are on the crystal's structure and ground state.", "In our tests on thirteen oxides of pentavalent V, the gap in r²SCAN was from 13% narrower than the measured one to 30% wider, and more often wider."], "caution": "Some of these results are doubtful; see the notes after them.", "values": {"net_doping_per_cm3": [1e+18, 1e+19, 1e+20, 1e+21], "seebeck_coefficient_microvolt_per_K": {"300 K": [736, 538, 342, 162], "600 K": [818, 620, 422, 227], "900 K": [861, 662, 464, 267]}, "seebeck_coefficient_with_scattering_by_density_of_states_microvolt_per_K": {"300 K": [662, 464, 270, 99], "600 K": [765, 566, 369, 179], "900 K": [822, 624, 426, 232]}, "seebeck_coefficient_by_axis_microvolt_per_K": {"best conducting": {"300 K": [739, 541, 344, 160], "600 K": [811, 613, 414, 218], "900 K": [850, 651, 453, 256]}, "second": {"300 K": [721, 523, 327, 143], "600 K": [850, 652, 454, 260], "900 K": [null, null, null, null]}, "third": {"300 K": [748, 550, 356, null], "600 K": [798, 599, 401, 206], "900 K": [842, 643, 445, 248]}}, "conductivity_over_relaxation_time_1e18_per_ohm_m_s": {"300 K": [0.0035, 0.035, 0.35, 3.1], "600 K": [0.0023, 0.023, 0.23, 2.1], "900 K": [0.0017, 0.017, 0.17, 1.6]}, "conductivity_over_relaxation_time_by_axis_1e18_per_ohm_m_s": {"best conducting": {"300 K": [0.0057, 0.056, 0.56, 5.0], "600 K": [0.0036, 0.036, 0.36, 3.3], "900 K": [0.0026, 0.026, 0.26, 2.4]}, "second": {"300 K": [0.0027, 0.027, 0.26, 2.2], "600 K": [0.0018, 0.018, 0.18, 1.7], "900 K": [null, null, null, null]}, "third": {"300 K": [0.0022, 0.022, 0.22, null], "600 K": [0.0015, 0.015, 0.15, 1.3], "900 K": [0.001, 0.01, 0.1, 0.95]}}, "fermi_level_below_the_valence_band_top_eV": {"300 K": [-0.16, -0.1, -0.04, 0.04], "600 K": [-0.38, -0.26, -0.14, -0.02], "900 K": [-0.63, -0.45, -0.27, -0.08]}, "conductivity_mass_in_electron_masses": {"300 K": [8.0, 8.0, 8.1, 9.2], "600 K": [12, 12, 12, 13], "900 K": [16, 16, 16, 17]}, "seebeck_mass_in_electron_masses": {"300 K": [6.6, 6.6, 6.6, 6.8], "600 K": [6.2, 6.2, 6.2, 6.0], "900 K": [5.7, 5.7, 5.7, 5.6]}, "highest_power_factor_over_relaxation_time_1e10_W_per_m_K2_s": {"300 K": 8.0, "600 K": 11, "900 K": 12}, "doping_at_that_power_factor_per_cm3": {"300 K": 1e+21, "600 K": 1e+21, "900 K": 1e+21}, "seebeck_coefficient_at_that_power_factor_microvolt_per_K": {"300 K": 162, "600 K": 227, "900 K": 267}, "gap_of_these_bands_eV": 3.51}, "structure": {"cell": {"a": 7.51, "b": 8.291, "c": 10.124, "beta": 111.64}, "sites": [["Mg", "8f", 0.1764, 0.0742, 0.4792], ["V", "8f", 0.2413, 0.2609, 0.7926], ["O", "4e", 0, 0.6781, 0.25], ["O", "8f", 0.1112, 0.094, 0.1042], ["O", "8f", 0.2203, 0.2638, 0.3628], ["O", "8f", 0.2221, 0.4105, 0.1177]], "relaxed_in": "r²SCAN", "starting_structure": "a guess, made by putting other elements into another crystal's structure, and relaxing or resizing it with learned potentials"}, "ground_state": {"method": "r²SCAN", "program": "dft", "energy_above_hull_meV_per_atom": 9, "magnetic_order": "none"}, "notes_on_the_results": {"notes": ["The holes are so heavy that they may hop rather than move in bands, which the calculation assumes.", "The bands have a gap of 3.51 eV, against a gap of 3.51 eV without spin–orbit coupling.", "Within 0.3 eV of their top, the valence bands have maxima at Γ (one valley), at the zone-boundary point k = (0, 0, 0.5) (one valley, 0.06 eV lower), at a point near k = (0.5, 0, −0.38) (2 valleys, 0.17 eV lower), at a point near k = (0.44, 0, −0.17) (2 valleys, 0.24 eV lower) and further off at other points. Here k is in the reciprocal axes of the conventional cell. Valleys with a barrier of under 15 meV between them count as one. Where two bands cross, the interpolation can make the crossing look like a valley.", "The sums count the calculated bands' states within 1.2 eV of the band edges, with BoltzTraP2's limit on the Fermi function's argument (fd._FD_XMAX) set to 60. For the second set, our script finds the mean squared velocity at each energy in bins of 0.005 meV, on up to eight randomly shifted k-meshes.", "BoltzTraP2 interpolated the bands from 172 k-points that symmetry leaves distinct, and misses further points near the edges by about 2 meV. The crystal's lattice planes lie up to 9.4 Å apart, so each k-point near a band edge was put on a line of 12 across the zone, at right angles to those planes. As a check, the sums were repeated with lines of half as many, and with a Fourier series that is smoother from one line to the next, each time with other random shifts. That changes the given tables of Seebeck coefficients and conductivities by 5% or less, with a coefficient's size taken as at least 86 μV/K and at most 500. Any that it changes by over 5%, or doesn't give, is null, as is an axis's coefficient wherever its conductivity is. So is any mass or power factor that rests on one, or itself changes by over 10%, or whose best doping isn't settled.", "The highest power factor is sought among the dopings of 10¹⁷ to 10²¹ per cm³ that give the coefficient the carriers' own sign, and leave the Fermi level within 0.5 eV of the gap. At 300, 600 and 900 K it is still rising at one of those limits.", "The remaining notes are on the crystal's structure and ground state.", "The crystal lies 9 meV per atom above another structure of this formula, a measured one (COD 9009746) in space group P2_1/c."]}, "run_times": {"this_property": ["r²SCAN+SOC single point with band energies (22 atoms, 30 k-points, bands at 44 k-points): 14 s on 16 vCPUs (AMD EPYC).", "r²SCAN+SOC single point with band energies (22 atoms, 30 k-points, bands at 40 k-points): 64 s on 4 vCPUs (Intel Xeon).", "r²SCAN+SOC single point with band energies (22 atoms, 30 k-points, bands at 134 k-points): 2.0 min on 16 vCPUs (Intel Xeon).", "BoltzTraP2, band interpolation and Boltzmann transport, 3 runs (22 atoms, 22 bands): from 16 s (88 irreducible k-points) to 21 s (172 irreducible k-points) on 4 vCPUs (AMD EPYC), summing to 58 s.", "BoltzTraP2, band interpolation and search for valleys (22 atoms, 22 bands, 44 irreducible k-points): 3 s on 4 vCPUs (AMD EPYC).", "Together these used 44 vCPU-minutes."]}}